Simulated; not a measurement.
{"film": "amorphous Ga–Zn oxide (Ga:Zn = 2:1)", "defect": "one added H", "method": "Plane-wave PAW DFT in VASP 6.6.1, with the potentials In_d, Ga_d_GW, Zn, O and H, at 450 eV, in a periodic amorphous cell of about 72 metal atoms, made self-consistent at the one k-point (¼, ¼, ¼). Each run begins with a rough one in PBEsol, which in a charged cell gives a BRMIX warning, as it starts from neutral atoms. Every run is a single point at a structure that r²SCAN relaxed in our DFT code, in a cell that a learned potential had quenched. A defect's structure is a minimum from a search about one site. It needn't be the lowest there, nor its charge the stable one. The cell has one defect for about 100 O, and a uniform background cancels any charge. Its O are matched to the perfect film's by the least movement, which also names any vacant site, and a distance from the defect is from the nearest of that site and its H. r²SCAN and LAK are meta-GGAs, and HSE06 is a screened hybrid. A shift is a core electron's binding energy, as XPS sees it, less its element's mean in the perfect cell. An initial-state shift has no hole, and is that of the depth of r²SCAN's 1s level, for the metals too. A shift with the hole comes from the cost in total energy of taking an electron from one atom's O 1s, In 3d, Ga 2p or Zn 2p shell and out of the cell, while the valence electrons relax, without spin, and the atoms and the other core electrons are held. That cost less the 1s level's depth is set against its mean over eight O, or two atoms of that metal, drawn at random from the perfect cell, and the difference is added to the initial-state shift. A defect's cell is aligned with the perfect one on the levels of the half of the atoms that lie furthest from the defect. The atoms described are any hydroxyl's O, the nearest metal to any H on metal and, where electrons are trapped, the nearby metal or pair of metals whose spheres gain most s electrons in r²SCAN. Beside an H, those must also match the metals that hold the electrons in our DFT code. If that leaves no O or no metal, the most changed one is added, which is that within 4 Å whose 1s level the defect moves most, up or down. In, Ga and Zn count as bonded to O within 2.65, 2.35 and 2.5 Å, and to H within 2.45, 2.2 and 2.25, and H to O within 1.3.", "film's_making": "The film is modelled by 8 cubic, periodic and stoichiometric cells of 168 atoms, with no surface and no hydrogen of their own. A learned potential cooled each from a melt, at 10 K/ps from 1,900 to 700 K, at no pressure. r²SCAN relaxed the cells to zero pressure, though a cube keeps a shear stress of about 1 GPa, and aged them: it put a vacancy (neutral, and +2) or a proton at each O, or a hydride beside each metal atom, relaxed, undid that and relaxed again, and kept any form that was over 0.04 eV lower with no O–O or metal–metal bond. A wider search can still find lower ones. A sputtered or ALD film isn't made so, and its structure may differ.", "known_errors": "An initial-state shift can have the wrong sign beside a defect: in our first 450 or so defects, r²SCAN's hole added 0.4 to 1.0 eV at a hydroxyl, and took 0.3 to 1.0 eV from a metal with trapped electrons, 0.2 ± 0.1 from a hydride's metal and 0.1 ± 0.2 from an O beside a vacancy. Beside a charged defect that was alone, with no free carriers, the shifts would be roughly 0.2 eV higher for each positive charge and lower for each negative one, which can be 100% of them, and that isn't added. The few drawn atoms leave the zero of the shifts with a hole unsure by about 0.04 eV, or 8% of a shift of 0.5 eV. In five defects' cells, a cutoff of 600 eV or four k-points moved r²SCAN's shifts by at most 0.01 eV, or 2% of their mean size. Between gases, such shifts were within about 5% of those of PySCF with all electrons, though each metal had only two or three gases. No larger cell was tried, and no second code has repeated a film.", "lab_check": "Against hydroxyls' measured O 1s shifts in eight crystalline hydroxides and oxyhydroxides, r²SCAN's were 14% (0.16 eV) off on average, mostly too small, which passes our bar of 25%. LAK's and HSE06's were 12% off. In amorphous InGaZnO₄, ZnGa₂O₄ and ZnAl₂O₄, seven separations of O 1s from a metal's line, less the same in that metal's own oxide, were 92% (0.23 eV) off in r²SCAN, which misses that bar, though the sources themselves scatter by 0.1 to 0.3 eV. The shifts of metal–metal bonds in GaSe and InSe had the right sign and were 33% too small, but are too few for a test. No shift at a vacancy or a hydride was checked.", "series": "XPS shifts: added H atoms in amorphous Ga–Zn oxide (Ga:Zn = 2:1)", "cell": {"name": "cell 6, site 112", "atoms_with_no_defect": "Ga48 Zn24 O96", "side_Å": 12.84, "film's_density_g/cm³": 5.08}, "charge": "+1", "hydrogen_is": "a hydroxyl", "atoms_within_4_Å_of_the_defect_or_described_below,_by_their_numbers_in_this_cell,_xyz_in_Å": "H 168: 0.00 0.00 0.00; O 166: 0.96 -0.17 -0.04; O 154: -1.81 -0.68 0.19; O 147: 0.21 2.28 -0.48; Zn 59: 1.37 -1.92 0.63; Zn 57: -1.22 -1.95 -1.08; Ga 34: 2.01 1.55 -0.27; Zn 65: -1.80 -0.19 2.03; O 75: -0.77 1.51 2.49; Ga 15: -0.60 2.76 1.12; O 116: -1.38 -0.76 -2.63; O 151: 0.18 -3.17 -0.46; Zn 58: 0.36 -0.56 -3.34; Ga 13: -0.32 2.65 -2.23; O 156: 3.42 0.33 -0.57; O 140: 2.31 2.30 1.45; Ga 10: -3.67 -0.60 0.17; Ga 0: -2.71 0.53 -2.51; Ga 14: 3.27 -1.17 -1.59; O 133: -2.15 2.27 -2.21; O 159: -1.04 -0.92 3.59; O 76: 1.32 -2.80 2.30; O 86: -2.44 2.84 0.91; O 149: 2.16 -1.08 -3.08; O 153: 2.82 -2.68 -0.54; O 167: 0.31 1.56 -3.62", "about_this_form": ["The film doesn't go back once this defect is undone, so its changes include a lasting rearrangement."], "atoms": [{"line": "O 1s of atom 166", "is": "a hydroxyl's O", "neighbours_(and_how_many_O_each_metal_has)": "Zn at 1.91 Å (4 O), Ga at 2.03 Å (5 O); H at 0.974 Å", "from_the_defect_Å": 0.97, "in_the_perfect_film": "Ga at 1.83 Å (4 O), Zn at 1.86 Å (4 O), Zn at 1.95 Å (4 O)", "moved_from_there_Å": 1.17, "initial-state_shift_in_r²SCAN_eV": 0.41, "of_which_the_change_from_the_perfect_film_eV": 0.89, "shift_with_the_hole_eV": {"r²SCAN": 0.92, "LAK": 1.06, "HSE06": 0.92}}, {"line": "Ga 2p of atom 15", "is": "the most changed metal within 4 Å", "neighbours": "O at 1.82, 1.85, 1.86 and 1.86 Å; nearest metal Ga at 2.94 Å", "from_the_defect_Å": 3.04, "in_the_perfect_film": "O at 1.81, 1.83, 1.87 and 1.94 Å; nearest metal Ga at 2.75 Å", "moved_from_there_Å": 0.14, "initial-state_shift_in_r²SCAN_eV": -0.21, "of_which_the_change_from_the_perfect_film_eV": -0.28, "shift_with_the_hole_eV": {"r²SCAN": -0.22, "LAK": -0.24, "HSE06": -0.24}}], "other_atoms_within_4_Å": {"columns": "the atom (and its neighbours), its distance from the defect in Å, its initial-state shift in r²SCAN, and the change in that from the perfect film, in eV", "rows": ["O 154 (GaZn2) 1.95 -0.51 0.05", "O 147 (Ga3) 2.34 0.15 -0.30", "Zn 59 (4 O) 2.44 0.41 0.15", "Zn 57 (4 O) 2.54 -0.16 -0.02", "Ga 34 (5 O, was 4 O) 2.55 0.09 0.18", "Zn 65 (4 O) 2.72 -0.18 0.09", "O 75 (Ga2Zn, was Ga3Zn) 3.01 -0.04 -0.48", "O 116 (GaZn2, was Ga2Zn2) 3.07 -0.14 -0.07", "O 151 (GaZn3) 3.20 0.43 -0.12", "Zn 58 (4 O) 3.41 0.30 0.15", "Ga 13 (4 O, was 5 O) 3.47 0.33 0.07", "O 156 (Ga2Zn) 3.49 -0.14 -0.39", "O 140 (Ga2Zn) 3.57 -0.16 0.04", "Ga 10 (4 O) 3.72 -0.28 0.13", "Ga 0 (4 O) 3.74 -0.10 -0.04", "Ga 14 (4 O) 3.82 -0.01 -0.17", "O 133 (Ga2Zn) 3.83 0.22 0.37", "O 159 (Ga2Zn) 3.85 -0.03 0.14", "O 76 (Ga2Zn, was Ga2Zn2) 3.85 0.14 0.03", "O 86 (Ga2Zn) 3.85 -0.10 0.28", "O 149 (Ga2Zn) 3.92 0.38 0.10", "O 153 (Ga2Zn2) 3.93 0.67 -0.16", "O 167 (GaZn3) 3.95 0.52 0.38"]}, "initial-state_shifts_in_r²SCAN_of_the_cell's_95_O_other_than_a_hydroxyl's": {"mean_change_from_the_perfect_film_of_the_14_within_4_Å_eV": -0.01, "greatest_eV": {"here": 0.78, "at_the_same_sites_in_the_perfect_film": 0.83}, "number_over_+0.8_eV": {"here": 0, "at_the_same_sites_in_the_perfect_film": 2}}, "rough_addition_to_the_shifts_beside_the_defect_if_it_were_alone,_with_no_background_or_free_carriers,_as_a_point_charge_in_the_film's_calculated_static_permittivity_eV": 0.25, "mean_seconds_for_one_hole_on_16_vCPUs,_with_the_last_two_starting_from_r²SCAN's_orbitals": {"the start in PBEsol": 242, "r²SCAN": 272, "LAK": 323, "HSE06": 2734}, "run_times": ["r²SCAN ground state, with core levels and field gradients, in VASP, 2 runs (168 to 169 atoms): 411 to 451 s each on 16 vCPUs (Intel Xeon).", "single points with a core hole in r²SCAN, then LAK, then HSE06, in VASP, 2 runs (169 atoms): 3,527 to 3,618 s each on 16 vCPUs (AMD EPYC, Intel Xeon).", "LAK ground state, with core levels and field gradients, in VASP (169 atoms): 983 s on 16 vCPUs (AMD EPYC).", "HSE06 ground state, with core levels and field gradients, in VASP (169 atoms): 2,660 s on 16 vCPUs (AMD EPYC)."]}